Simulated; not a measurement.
{"step": "SiHCl2* → SiHCl* + Cl*", "face": "IrSi(011)", "about": "Part of a network of reactions for the thermal atomic layer deposition of IrSi on itself. The slab was cut from the crystal at rev-vdW-DF2's lattice (a = 5.556, b = 3.295, c = 6.265 Å), and is 7.4 Å thick, with its lowest 50% of atoms held and Si outermost. In rev-vdW-DF2 it had the lowest surface energy, by only 1 to 3%, of 38 endings of 9 low-index faces that aren't polar, each in its smallest cell, at chemical potentials midway between those of the film's equilibria with its two neighbouring solids. In rev-vdW-DF2's tests of this slab with Cl, CO and an adatom, a finer k-mesh than the energies' moved an energy of adsorption by up to 0.03 eV (1.6%), and more held layers by 0.07 eV (4.1%), where the percentages are of those energies' mean size.", "method": "Plane-wave PAW DFT in our DFT code. rev-vdW-DF2 made the structures and vibrations, from starts that learned potentials proposed, and r²SCAN+rVV10, optB88-vdW and RPBE are single points on those structures. optB88-vdW is close kin to rev-vdW-DF2, so their agreement shows little, and RPBE has no dispersion, so it binds large fragments too weakly. A star marks what is adsorbed. Each fragment is alone in its cell on a clean face, where a film that grows is crowded and rough. Energies are electronic, with no zero-point energy unless they say so. The slab is Ir48Si48, with its lowest 48 atoms held, in a cell of 1.57 nm² by 22.5 Å, with a dipole correction. Its k-mesh is 2×2 shifted for structures and 2×2 shifted for energies, which are extrapolated from a Gaussian smearing of 0.2 eV. Each energy had a search for lower electronic states. rev-vdW-DF2's also tested for a magnet, and the other methods have spin only where it found one. Wavenumbers are with the slab held still, so by the reduced mass the stretch of a bond to one of its atoms is too low, by up to about half where that atom is much the lighter. Reactants and products are each at their lowest found, and apart, from runs that aren't among those timed here. Atoms count as bonded within 1.22 times the sum of their covalent radii plus 0.1 Å, and hollows of different stacking aren't told apart.", "search": "The learned potential PET-MAD began 18 scans and 40 guesses with the bonds half made, and refined the lowest, which it also tried at 24 other places. Another learned potential climbed from 32 copies of the lowest tops. DFT tried 3 of the lowest paths, and a lower one may exist. Moves between sites and conformers are taken to be faster than the step. One calculator jumped between all these structures, which is the likely cause of any warning on its trajectory's energy.", "known_errors": ["Against 15 barriers of small molecules on Ru, Rh, Ir and NiAl, derived from measurements (three are those of functionals that match molecular beams, one of them RPBE), the mean absolute error was 0.41 eV (46% of the mean size) in rev-vdW-DF2, 0.50 (55%) in r²SCAN+rVV10, 0.35 (39%) in optB88-vdW and 0.16 (18%) in RPBE. On average rev-vdW-DF2 put the 7 from the gas 0.56 eV (77%) too low, the 5 splittings on the surface 0.29 eV (31%) too low and the 3 recombinations 0.28 eV (22%) too high. In rev-vdW-DF2, 29 differences between them of over 0.2 eV (0.87 on average) were 58% off, and 86% had the right sign. So rev-vdW-DF2 missed our pass mark (0.2 eV and 25%, with differences under 50% off and 85% right in sign). RPBE met it. Trends between faces are barely tested. No measured case had a halogen, a precursor or a large ligand, or was on Mo or a silicide.", "A random 162 steps were searched again on PET-MAD alone, about three times as hard and from another seed. In rev-vdW-DF2 its top was over 0.1 eV lower (about 14% of a typical barrier) in 24, and that much higher in 11. Only 10 of the lower ones were converged saddles that lead to the products, and those were at most 0.5 eV lower.", "As a test of the program alone, VASP made r²SCAN+rVV10 single points on the same structures for 1099 steps of smaller fragments without spin. Its barriers differed from our DFT code's by a mean 0.004 eV (0.6% of their mean size), and by at most 0.03."], "outcome": "The top is a saddle that was converged on DFT's forces, with a negative curvature along its mode. DFT relaxations from its two sides gave the structures before and after it. Those could stop at 0.05 eV/Å, so either may be a shelf and no true minimum.", "top_above_the_reactants_eV": {"rev-vdW-DF2": 0.09, "r²SCAN+rVV10": 0.1, "optB88-vdW": 0.06, "RPBE": 0.12, "range": "0.06 eV, of values near zero (0.04 eV without RPBE)"}, "reaction_energy_eV": {"rev-vdW-DF2": -0.38, "r²SCAN+rVV10": -0.44, "optB88-vdW": -0.43, "RPBE": -0.46, "range": "0.08 eV, 19% of their mean size (0.06 eV without RPBE)", "signs": "agree"}, "rates": {"about": "By transition-state theory, at kT/h over the highest in free energy of the top and the two sides, with no tunnelling, diffusion or count of equivalent paths. Where two fragments meet, a constant is per site, and is to be multiplied by both coverages. The adsorbate's atoms vibrate harmonically on a rigid slab, with imaginary modes and those under 50 cm⁻¹ raised to that, which understates the entropy of what is loosely bound.", "°C": [200, 300, 400], "forward": {"rev-vdW-DF2_zero_point_change_to_the_top_eV": -0.01, "rev-vdW-DF2_prefactor_over_the_top_at_300_°C_per_s": "4.1e+12", "log10_rate_constant_per_s": {"rev-vdW-DF2": [11.7, 11.9, 12.0], "r²SCAN+rVV10": [11.5, 11.7, 11.9], "optB88-vdW": [12.0, 12.2, 12.2], "RPBE": [11.4, 11.6, 11.8], "range": [0.6, 0.6, 0.4], "range_without_RPBE": [0.5, 0.5, 0.3]}}, "backward": {"rev-vdW-DF2_zero_point_change_to_the_top_eV": -0.03, "rev-vdW-DF2_prefactor_over_the_top_at_300_°C_per_s": "2.2e+12", "log10_rate_constant_per_s": {"rev-vdW-DF2": [7.6, 8.4, 9.0], "r²SCAN+rVV10": [6.8, 7.8, 8.5], "optB88-vdW": [7.5, 8.3, 8.9], "RPBE": [6.5, 7.5, 8.3], "range": [1.1, 0.9, 0.7], "range_without_RPBE": [0.8, 0.6, 0.5]}}}, "in_rev-vdW-DF2": {"apart": {"SiHCl2*": "Si to 2 Ir; H to 1 Ir; Cl to 1 Si", "Cl*": "Cl to 1 Si", "SiHCl*": "Si to 2 Ir"}, "along_the_path": {"before": {"eV_against_the_top_on_the_structures_mesh": -0.09, "parting_Si2–Cl4_Å": 2.2, "bonded": "Si to 2 Ir; H to 1 Ir; Cl to 1 Si"}, "top": {"eV_against_the_top_on_the_structures_mesh": 0.0, "parting_Si2–Cl4_Å": 2.35, "bonded": "Si to 2 Ir; Cl to 1 Si"}, "after": {"eV_against_the_top_on_the_structures_mesh": -0.42, "parting_Si2–Cl4_Å": 3.51, "bonded": "Si to 2 Ir; Cl to 1 Si"}}, "at_the_top": {"bonds_to_the_slab_Å": {"Si2–Ir(s)": [2.29, 2.59], "Cl4–Si(s)": [2.33]}, "own_bonds_Å": {"Cl1–Si2": 2.07, "Si2–H3": 1.52, "Si2–Cl4": 2.35}, "bader_charge_e": 0.16, "bader_charges_e": {"Cl1": -0.74, "Si2": 2.16, "H3": -0.57, "Cl4": -0.69}, "work_function_eV": {"clean": 4.95, "with_it": 4.94}, "d_band_centre_of_the_bonded_atoms_when_clean_eV": -2.11, "largest_move_of_a_slab_atom_Å": 0.15, "wavenumbers_cm-1": "63i 61 66 103 151 182 242 302 518 551 695 1954", "structure_Å": "Cl1 0.00 0.00 2.78; Si2 -0.85 -1.27 1.38; H3 -2.33 -1.31 1.75; Cl4 -0.47 -3.37 2.34; Ir(s) 0.06 -1.57 -0.71; Ir(s) -2.53 -0.53 -0.46; Si(s) -0.17 -3.88 0.09"}}, "run_times": ["a search for a fragment's poses with the learned potential PET-MAD (100 atoms): 554 s on 16 vCPUs (AMD EPYC).", "a search for a step's saddles with the learned potential PET-MAD (100 atoms): 370 s on 16 vCPUs (AMD EPYC).", "rev-vdW-DF2 search for a saddle and its ends in our DFT code, with the learned potential PET-MAD choosing the steps (100 atoms): 699 s on 16 vCPUs (AMD EPYC).", "rev-vdW-DF2 relaxation of a slab in our DFT code (96 atoms): 55 s on 16 vCPUs (AMD EPYC).", "rev-vdW-DF2 single point on a slab in our DFT code, with a search for lower electronic states, 3 runs (96 to 100 atoms): 24 to 335 s each on 16 vCPUs (AMD EPYC, Intel Xeon).", "r²SCAN+rVV10 single point on a slab in our DFT code, with a search for lower electronic states, 2 runs (96 to 100 atoms): 126 to 260 s each on 16 vCPUs (AMD EPYC).", "optB88-vdW single point on a slab in our DFT code, with a search for lower electronic states, 2 runs (96 to 100 atoms): 24 to 32 s each on 16 vCPUs (AMD EPYC).", "RPBE single point on a slab in our DFT code, with a search for lower electronic states, 2 runs (96 to 100 atoms): 22 to 27 s each on 16 vCPUs (AMD EPYC).", "searches for saddles and their ends with a learned potential, and not DFT (100 atoms): 26 s on one shared H100.", "rev-vdW-DF2 force constants of an adsorbate by finite differences in our DFT code (100 atoms): 778 s on 16 vCPUs (Intel Xeon)."]}